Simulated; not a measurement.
{"series": "N in Ge", "what_changes": "the dopant's concentration, and with it the shape of its ordered array", "about": "These values are gathered from the members' own records, and the series may have further members that aren't given here. A pair of members is compared in the methods that have both. The methods disagree on it if two put it in opposite orders, each by more than any stated margin, and it's otherwise too close to tell if one is within that margin. Signs are counted likewise. A percentage is null where the mean size is within the margin. Agreement between methods doesn't show that they're right.", "quantities": [{"quantity": "free electrons for each dopant, with holes negative", "methods_and_checks": ["Plane-wave PAW calculations in VASP 6.6.1 (our patched build) of ordered supercells with the undoped lattice, on r²SCAN's structures (with rVV10 in a layered host), with no spin–orbit coupling. Our own script unfolds their bands onto the host's."], "members": [{"member": "0.463% of the Ge sites (2.0×10²⁰ cm⁻³)", "note": "In LAK it has a moment. In r²SCAN and TASK the undoped host has a valley further into the gap than the edge that is followed.", "r²SCAN": 0.0, "TASK": 0.0, "LAK": 0.0}, {"member": "0.781% of the Ge sites (3.4×10²⁰ cm⁻³)", "note": "In r²SCAN and TASK a band edge isn't well defined. In r²SCAN and TASK the undoped host has a valley further into the gap than the edge that is followed.", "r²SCAN": 0.0, "TASK": 0.0, "LAK": 0.0}, {"member": "1.56% of the Ge sites (6.8×10²⁰ cm⁻³)", "note": "In HSE06, r²SCAN, TASK and LAK a band edge isn't well defined. In HSE06, r²SCAN and TASK the undoped host has a valley further into the gap than the edge that is followed.", "HSE06": 0.0, "r²SCAN": 0.0, "TASK": 0.0, "LAK": 0.0}, {"member": "1.85% of the Ge sites (8.1×10²⁰ cm⁻³)", "note": "In HSE06 and r²SCAN its carriers are neither clearly free nor clearly bound. In HSE06, r²SCAN, TASK and LAK a band edge isn't well defined. In HSE06, r²SCAN and TASK the undoped host has a valley further into the gap than the edge that is followed.", "TASK": 0.0, "LAK": 0.0}, {"member": "3.12% of the Ge sites (1.4×10²¹ cm⁻³)", "note": "In HSE06 its carriers are neither clearly free nor clearly bound. In HSE06, r²SCAN, TASK and LAK a band edge isn't well defined. In HSE06, r²SCAN and TASK the undoped host has a valley further into the gap than the edge that is followed.", "r²SCAN": 0.0, "TASK": 0.0, "LAK": 0.0}], "agreement": {"margin": 0.15, "all methods": {"on_each_member's_sign": {"agree": 0, "disagree": 0, "too_close_to_tell": 5}, "on_each_pair's_order": {"agree": 0, "disagree": 0, "too_close_to_tell": 10}}, "LAK against TASK": {"on_each_member's_sign": {"agree": 0, "disagree": 0, "too_close_to_tell": 5}, "on_each_pair's_order": {"agree": 0, "disagree": 0, "too_close_to_tell": 10}, "mean_difference": 0.0, "mean_absolute_difference_as_percent_of_the_mean_size": null, "mean_absolute_difference_in_changes_between_members_as_percent_of_their_mean_size": null}, "r²SCAN against TASK": {"on_each_member's_sign": {"agree": 0, "disagree": 0, "too_close_to_tell": 4}, "on_each_pair's_order": {"agree": 0, "disagree": 0, "too_close_to_tell": 6}, "mean_difference": 0.0, "mean_absolute_difference_as_percent_of_the_mean_size": null, "mean_absolute_difference_in_changes_between_members_as_percent_of_their_mean_size": null}}}, {"quantity": "the change in the gap between the host's band edges, at the undoped lattice, in eV", "methods_and_checks": ["Plane-wave PAW calculations in VASP 6.6.1 (our patched build) of ordered supercells with the undoped lattice, on r²SCAN's structures (with rVV10 in a layered host), with no spin–orbit coupling. Our own script unfolds their bands onto the host's. None of these functionals has the carriers' dynamical screening, which narrows a real doped crystal's gap, and only the hybrid has part of their exchange. The gap's narrowing by carriers missed our check: for Si in β-Ga₂O₃ and Zn in GaAs, HSE06 gave only about 12% of that inferred from measurements, and the meta-GGAs about 5%. It missed our check on the differences between one host's dopants. The array's shape matters. For 147 dopants in two shapes of cell, scaled to one concentration, r²SCAN's change of gap differed by a median of 0.012 eV (28% of it), and for one in ten by over 0.04 eV, or more than its own size. The edges are the host's own, at Γ and at L, and each is the mean of any states that the dopant splits, at one k-point of the cell. Its own states, a split-off one or another valley may lie further into the gap."], "members": [{"member": "0.463% of the Ge sites (2.0×10²⁰ cm⁻³)", "note": "In LAK it has a moment. In r²SCAN and TASK the undoped host has a valley further into the gap than the edge that is followed.", "r²SCAN": 0.049, "TASK": 0.044, "LAK": 0.044}, {"member": "0.781% of the Ge sites (3.4×10²⁰ cm⁻³)", "note": "In r²SCAN and TASK a band edge isn't well defined. In r²SCAN and TASK the undoped host has a valley further into the gap than the edge that is followed.", "LAK": 0.024}, {"member": "1.56% of the Ge sites (6.8×10²⁰ cm⁻³)", "note": "In HSE06, r²SCAN, TASK and LAK a band edge isn't well defined. In HSE06, r²SCAN and TASK the undoped host has a valley further into the gap than the edge that is followed."}, {"member": "1.85% of the Ge sites (8.1×10²⁰ cm⁻³)", "note": "In HSE06 and r²SCAN its carriers are neither clearly free nor clearly bound. In HSE06, r²SCAN, TASK and LAK a band edge isn't well defined. In HSE06, r²SCAN and TASK the undoped host has a valley further into the gap than the edge that is followed."}, {"member": "3.12% of the Ge sites (1.4×10²¹ cm⁻³)", "note": "In HSE06 its carriers are neither clearly free nor clearly bound. In HSE06, r²SCAN, TASK and LAK a band edge isn't well defined. In HSE06, r²SCAN and TASK the undoped host has a valley further into the gap than the edge that is followed."}]}, {"quantity": "the change in the gap once the lattice is free, in eV", "methods_and_checks": ["Plane-wave PAW calculations in VASP 6.6.1 (our patched build) of ordered supercells with the undoped lattice, on r²SCAN's structures (with rVV10 in a layered host), with no spin–orbit coupling. Our own script unfolds their bands onto the host's. None of these functionals has the carriers' dynamical screening, which narrows a real doped crystal's gap, and only the hybrid has part of their exchange. The gap's narrowing by carriers missed our check: for Si in β-Ga₂O₃ and Zn in GaAs, HSE06 gave only about 12% of that inferred from measurements, and the meta-GGAs about 5%. It missed our check on the differences between one host's dopants. The array's shape matters. For 147 dopants in two shapes of cell, scaled to one concentration, r²SCAN's change of gap differed by a median of 0.012 eV (28% of it), and for one in ten by over 0.04 eV, or more than its own size. The edges are the host's own, at Γ and at L, and each is the mean of any states that the dopant splits, at one k-point of the cell. Its own states, a split-off one or another valley may lie further into the gap. To that is added the undoped host's change of gap, in r²SCAN, under the strain that would free the doped cell."], "members": [{"member": "0.463% of the Ge sites (2.0×10²⁰ cm⁻³)", "note": "In LAK it has a moment. In r²SCAN and TASK the undoped host has a valley further into the gap than the edge that is followed.", "r²SCAN": 0.063, "TASK": 0.059, "LAK": 0.058}, {"member": "0.781% of the Ge sites (3.4×10²⁰ cm⁻³)", "note": "In r²SCAN and TASK a band edge isn't well defined. In r²SCAN and TASK the undoped host has a valley further into the gap than the edge that is followed.", "LAK": 0.048}, {"member": "1.56% of the Ge sites (6.8×10²⁰ cm⁻³)", "note": "In HSE06, r²SCAN, TASK and LAK a band edge isn't well defined. In HSE06, r²SCAN and TASK the undoped host has a valley further into the gap than the edge that is followed."}, {"member": "1.85% of the Ge sites (8.1×10²⁰ cm⁻³)", "note": "In HSE06 and r²SCAN its carriers are neither clearly free nor clearly bound. In HSE06, r²SCAN, TASK and LAK a band edge isn't well defined. In HSE06, r²SCAN and TASK the undoped host has a valley further into the gap than the edge that is followed."}, {"member": "3.12% of the Ge sites (1.4×10²¹ cm⁻³)", "note": "In HSE06 its carriers are neither clearly free nor clearly bound. In HSE06, r²SCAN, TASK and LAK a band edge isn't well defined. In HSE06, r²SCAN and TASK the undoped host has a valley further into the gap than the edge that is followed."}]}, {"quantity": "the lattice's mean linear strain over the dopants' density, in Å³", "methods_and_checks": ["r²SCAN in VASP 6.6.1 (our patched build): the stress of an ordered supercell, relaxed at the undoped lattice, over the host's stiffness. Against measured lattices, for 17 dopants in Si, Ge, diamond, GaAs, GaSb and two oxides, the median error in the strain over the dopants' density was 0.25 Å³, or 9%, with every sign right, which passed our check. In those oxides, Nb's in SrTiO₃ was 1% too large, and Sn's in In₂O₃ 37% too small. It has no layered host."], "members": [{"member": "0.463% of the Ge sites (2.0×10²⁰ cm⁻³)", "note": "In LAK it has a moment. In r²SCAN and TASK the undoped host has a valley further into the gap than the edge that is followed.", "r²SCAN": -7.07}, {"member": "0.781% of the Ge sites (3.4×10²⁰ cm⁻³)", "note": "In r²SCAN and TASK a band edge isn't well defined. In r²SCAN and TASK the undoped host has a valley further into the gap than the edge that is followed.", "r²SCAN": -6.96}, {"member": "1.56% of the Ge sites (6.8×10²⁰ cm⁻³)", "note": "In HSE06, r²SCAN, TASK and LAK a band edge isn't well defined. In HSE06, r²SCAN and TASK the undoped host has a valley further into the gap than the edge that is followed.", "r²SCAN": -7.05}, {"member": "1.85% of the Ge sites (8.1×10²⁰ cm⁻³)", "note": "In HSE06 and r²SCAN its carriers are neither clearly free nor clearly bound. In HSE06, r²SCAN, TASK and LAK a band edge isn't well defined. In HSE06, r²SCAN and TASK the undoped host has a valley further into the gap than the edge that is followed.", "r²SCAN": -6.81}, {"member": "3.12% of the Ge sites (1.4×10²¹ cm⁻³)", "note": "In HSE06 its carriers are neither clearly free nor clearly bound. In HSE06, r²SCAN, TASK and LAK a band edge isn't well defined. In HSE06, r²SCAN and TASK the undoped host has a valley further into the gap than the edge that is followed.", "r²SCAN": -7.0}]}]}